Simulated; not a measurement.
{"formula": "Sm2TiO5", "space_group": "Pnma", "property": "dielectric response", "method": {"name": "r²SCAN perturbation theory, at 0 K", "program": "our DFT code", "known_error": "In our tests against measurements, in r²SCAN, electronic permittivities under 5, in transition metals' compounds, were typically 10% off (4 crystals), and static ones under 20 were 4% off (85, mostly measured at room temperature); in oxides with 4f in the core, three electronic ones were within 7% and four static ones under 30 were 1 to 22% off."}, "notes": ["The indices and the reflectance, at normal incidence, hold well below the gap and above the vibrations, and the polarisability is by Clausius and Mossotti's relation. A single permittivity is a mean over directions, and the single index and the reflectance follow from the mean electronic permittivity. The principal indices are listed lowest first, and the birefringence is their spread.", "Tensors have x along a and y in the plane of a and b, and a Born tensor is that of the atom at its site's listed position, with a row for each direction of the field. An element's sites are numbered in the structure's order.", "The listed frequencies are harmonic, at Γ and transverse, with each degenerate set given once. Stability away from Γ wasn't calculated.", "The remaining notes are on the crystal's structure and ground state.", "Sm is calculated as trivalent, with its 4f electrons held in the core, so their moment and levels are left out. Its PAW file is pslibrary's, regenerated with an added f projector that was set by agreement with VASP.", "Sm's empty 4f level may really lie below the conduction band, and narrow the gap.", "The gap in r²SCAN is usually too narrow, unless a real 4f level lies inside it."], "caution": "The crystal's structure or ground state is in some doubt; see the notes after the results.", "values": {"static_permittivity": 15.7, "electronic_permittivity": 4.2, "ionic_permittivity": 11.5, "refractive_index": 2.05, "principal_refractive_indices": [2.029, 2.053, 2.069], "birefringence": 0.039, "reflectance_below_the_gap": 0.119, "electronic_polarisability_Å3_per_formula_unit": 14.0, "static_permittivity_tensor": [[13.2, 0, 0], [0, 19.2, 0], [0, 0, 14.7]], "electronic_permittivity_tensor": [[4.12, 0, 0], [0, 4.28, 0], [0, 0, 4.21]], "born_charges_e": [{"site": "Sm1", "mean": 4.15, "tensor": [[4.38, 0, -0.03], [0, 3.95, 0], [-0.41, 0, 4.12]]}, {"site": "Sm2", "mean": 3.87, "tensor": [[3.9, 0, 0.3], [0, 3.98, 0], [-0.06, 0, 3.73]]}, {"site": "Ti", "mean": 4.46, "tensor": [[3.64, 0, 0.15], [0, 5.12, 0], [0.47, 0, 4.62]]}, {"site": "O1", "mean": -2.26, "tensor": [[-3.65, 0, -0.8], [0, -1.84, 0], [-0.86, 0, -1.3]]}, {"site": "O2", "mean": -2.62, "tensor": [[-1.86, 0, -0.12], [0, -2.28, 0], [-0.28, 0, -3.7]]}, {"site": "O3", "mean": -2.6, "tensor": [[-2.27, 0, 0.33], [0, -2.46, 0], [0.37, 0, -3.07]]}, {"site": "O4", "mean": -2.48, "tensor": [[-1.59, 0, -0.04], [0, -4.06, 0], [0.12, 0, -1.8]]}, {"site": "O5", "mean": -2.53, "tensor": [[-2.56, 0, -0.11], [0, -2.42, 0], [-0.43, 0, -2.6]]}], "infrared_active_frequencies_cm-1": [90, 100, 110, 114, 116, 139, 166, 167, 190, 196, 222, 231, 246, 269, 271, 289, 314, 315, 316, 330, 335, 352, 395, 398, 455, 457, 459, 484, 504, 534, 556, 568, 611, 686, 706, 815, 852], "permittivity_that_each_adds": [0.09, 0.02, 0.0, 0.06, 0.16, 0.08, 0.3, 0.11, 0.46, 0.86, 0.0, 1.19, 0.43, 0.07, 2.25, 0.45, 2.14, 0.61, 0.04, 0.11, 0.01, 0.03, 0.25, 0.23, 0.02, 0.41, 0.08, 0.04, 0.0, 0.0, 0.48, 0.09, 0.25, 0.0, 0.01, 0.13, 0.01], "other_optical_frequencies_cm-1": [71, 73, 79, 85, 86, 87, 104, 107, 109, 113, 130, 146, 154, 156, 160, 165, 168, 193, 212, 233, 235, 243, 257, 260, 274, 284, 289, 302, 320, 322, 332, 342, 353, 357, 375, 375, 382, 386, 429, 431, 447, 452, 458, 459, 468, 502, 504, 555, 568, 575, 575, 659, 661, 698, 792, 831], "highest_polar_longitudinal_frequency_cm-1": 874}, "structure": {"cell": {"a": 10.581, "b": 3.78, "c": 11.397}, "sites": [["Sm", "4c", 0.1096, 0.25, 0.2215], ["Sm", "4c", 0.1375, 0.25, 0.5557], ["Ti", "4c", 0.1789, 0.25, 0.8778], ["O", "4c", 0.0156, 0.25, 0.8434], ["O", "4c", 0.2232, 0.25, 0.0384], ["O", "4c", 0.2621, 0.25, 0.7298], ["O", "4c", 0.2646, 0.25, 0.3805], ["O", "4c", 0.4921, 0.25, 0.1044]], "relaxed_in": "r²SCAN", "starting_structure": "a calculated one from the Materials Project"}, "ground_state": {"method": "r²SCAN", "program": "our DFT code", "energy_above_hull_meV_per_atom": 0, "magnetic_order_without_4f_moments": "none"}, "notes_on_the_results": {"notes": ["Of the 11.5 that the ions add to the mean permittivity, 2.25 comes from the vibration at 271 cm⁻¹ (kinetic energy 90% O), 2.14 from that at 314 cm⁻¹ (89% O) and 1.19 from that at 231 cm⁻¹ (46% O, 30% Sm and 24% Ti). The lowest vibration that adds 0.1 or more is at 116 cm⁻¹ (66% Sm and 26% O), and adds 0.16. The polar vibrations' mean frequency, weighted by what each adds and taken over inverse squares, is 254 cm⁻¹. That leaves out those under 100 cm⁻¹, which together add only 0.09.", "The lowest optical vibration's kinetic energy is 71% Sm and 22% O, and the highest one's 76% O and 24% Ti.", "The structure's symmetry forbids piezoelectricity.", "The remaining notes are on the crystal's structure and ground state.", "Learned potentials relaxed some other structures of this formula and put them higher, and DFT didn't calculate them, so one may still be lower."]}, "run_times": {"this_property": ["Our DFT code, r²SCAN DFPT Γ-point phonons, permittivity and Born charges with their ground state (32 atoms, 20 k-points, 80-point k-mesh for the field's response in a reduced basis): 15 min on 16 vCPUs (AMD EPYC)."]}}